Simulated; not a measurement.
{"formula": "Sc4In2O9", "space_group": "P-3c1", "property": "point defect", "of": {"defect": "N on O's site", "site": ["O", "6f", 0.3069, 0, 0.25]}, "method": {"name": "HSE06 supercell at one k-point, with the atoms held where r²SCAN left them after a search in PBEsol, and corrected for its size", "program": "VASP 6.6.1, with our DFT code for the band gap and the permittivities, and pydefect 0.10.1 for the correction"}, "notes": ["The remaining notes are on the crystal's structure and ground state.", "The gap in r²SCAN is typically 20 to 30% too narrow, by our tests."], "caution": "Some of these results are doubtful; see the notes after them.", "values": {"host_band_gap_eV": 5.43, "stable_charges": [3, 2, 0, -1], "further_charges_may_be_stable": true, "transition_levels": [{"charges": "+3/+2", "above_valence_band_eV": 1.33, "below_conduction_band_eV": 4.1}, {"charges": "+2/0", "above_valence_band_eV": 1.62, "below_conduction_band_eV": 3.8}, {"charges": "0/-1", "above_valence_band_eV": 2.23, "below_conduction_band_eV": 3.2}]}, "structure": {"cell": {"a": 5.382, "c": 14.412}, "sites": [["Sc", "4d", "1/3", "2/3", 0.022], ["Sc", "4d", "1/3", "2/3", 0.3116], ["In", "4c", 0, 0, 0.1426], ["O", "6f", 0.3069, 0, 0.25], ["O", "12g", 0.0339, 0.3764, 0.9177]], "relaxed_in": "r²SCAN", "starting_structure": "a calculated one from the Alexandria database"}, "ground_state": {"method": "r²SCAN", "program": "our DFT code", "energy_above_hull_meV_per_atom": 45, "magnetic_order": "none"}, "notes_on_the_results": {"notes": ["Charges from +3 to −1 were calculated, in a supercell of 120 atoms whose images lie 10.8 Å apart. There, at one mean-value k-point, away from Γ, VASP relaxed 20 defect structures with PBEsol, and then, with r²SCAN, the best at each charge that the defect held. A relaxation stops, often at its first step in the second functional, once it is predicted to gain under 4 meV more in the first or 8 meV in the second, and that gain is counted. One that runs out of steps may have up to 50 meV left. The size correction (after Kumagai and Oba) uses a static permittivity of 15.8 to 17.3 by axis. Of two sites it is on the one that is lowest at a charge of −1, by 0.08 eV in PBEsol. Its other charges were started only there, and on another site its levels may differ.", "VASP then ran HSE06 on five of the defect's structures and on the perfect cell, with the atoms held. Those are the states that were stable in r²SCAN or might become so, and the hybrid hasn't tested any other charge. The valence-band top is the perfect cell's highest level, moved by r²SCAN's step from its k-point to the true top, and the gap of 5.4 eV is HSE06's by our DFT code.", "As the Fermi level rises through the gap, the defect's charge goes from +3 to +2, then 0, then −1. (+3/+2) lies 1.33 eV above the valence-band top and 4.10 eV below the conduction-band bottom. (+2/0) lies 1.62 eV above the valence-band top and 3.80 eV below the conduction-band bottom. It takes more than one electron at once (negative U), and there the charge +1 lies 0.33 eV higher. (0/−1) lies 2.23 eV above the valence-band top and 3.20 eV below the conduction-band bottom.", "Counting from the valence-band top, the study from r²SCAN's energies, in the same gap, has (+3/+2) at 1.18 eV; (+2/0) at 1.51 eV; (0/−1) at 2.20 eV.", "At a charge of −1, it has 2 Sc at 2.04 Å and 2 In at 2.19 Å, where O had 2 Sc at 2.07 Å and 2 In at 2.26 Å. At a charge of 0, with one unpaired electron and 80% of the atoms' spin on one N, it has 2 Sc at 2.14 Å and 2 In at 2.27 Å, where O had 2 Sc at 2.07 Å and 2 In at 2.26 Å. At a charge of +2, with one unpaired electron and 69% of the atoms' spin on one N, it has 1 O at 1.41 Å and 2 Sc at 2.17 to 2.25 Å, where O had 2 Sc at 2.07 Å and 2 In at 2.26 Å (of which 2 In are now 2.55 to 3.53 Å away), and lies 1.2 Å off the site. At a charge of +3, it has 2 O at 1.47 Å, where O had 2 Sc at 2.07 Å and 2 In at 2.26 Å (of which 2 Sc are now 2.35 to 2.45 Å away and 2 In are now 3.29 to 4.29 Å away), and lies 1.9 Å off the site.", "No charge more positive than +3 was calculated, though it may reach one, so a level may be missing. Only the nearest neighbours are listed, so longer bonds may be left out.", "HSE06 often makes so wide a gap too narrow, by a few tenths of an eV or, in the widest, by over 2 eV, so levels may lie further from one edge or both than is given, and one just inside the true gap may be missed."], "on_the_method": {"known_error": "Only two deep acceptors' levels were checked, which were 0.06 and 0.13 eV deeper than measured."}}, "run_times": {"this_property": ["Our DFT code, r²SCAN single point (30 atoms, 36 k-points): 14 s on 4 vCPUs (Intel Xeon).", "Our DFT code, HSE06 single point (30 atoms, 36 k-points): 87 s on 16 vCPUs (AMD EPYC).", "Our DFT code, r²SCAN single point with band energies (30 atoms, 72 k-points, bands at 4 k-points): 19 s on 4 vCPUs (AMD EPYC).", "Our DFT code, r²SCAN DFPT Γ-point phonons, permittivity and Born charges with their ground state (30 atoms, 36 k-points, further k-points of its own for the field's response): 64 s on 16 vCPUs (AMD EPYC).", "pydefect, finite-size charge corrections, 26 runs: 2 to 4 s each on 4 vCPUs, summing to 62 s.", "Its runs, timed or not, include those on the perfect crystal, and the semilocal search for the defect's structures."]}}